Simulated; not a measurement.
{"formula": "LiTl2ZnCl5", "space_group": "Cmc2_1", "property": "orbital make-up of the electronic states", "method": {"name": "r²SCAN+rVV10, with Löwdin's projections of the states", "program": "our DFT code", "known_error": "In our tests on 61 crystals, our DFT code and VASP agreed within 0.05 eV on a centre and 1 point on a share nine times in ten, but another choice of orbitals often changes a share by 10 to 60% of itself, and typically moves a centre by 0.1 eV, or by 0.3 for an early metal's d and 0.7 for a metal's p."}, "notes": ["Our DFT code projects the states on free atoms' orbitals, made orthogonal by Löwdin's method, and our own script averages over energy, so counts and shares are approximate.", "A shell's centre is the mean energy of the middle 80% of its filled states, over all its element's atoms, and its marks are the means around their 10% and 90% points. Its count includes its share of the bonds, so a formally empty shell has one too.", "In our tests against measurement (in arXiv:1505.05245 and arXiv:2007.11150), r²SCAN put the d states of Zn and Cd 1.6 to 3.2 eV too high.", "Energies are from the valence-band top, and states are counted down to −17 eV. A shell may have gaps between its marks, so its centre is a mean and needn't be a level. Weight in a distant band can pull a mark far out, and the centre too.", "The shares of the highest filled and the lowest empty state are means over any states that are degenerate with them. Those within 0.3 eV can differ, since a flatter band nearby can outweigh that state.", "The rest of the states lies in shells that aren't named, such as most elements' outer s, or in no orbital, as between the atoms. Most metals' empty p shells aren't projected on, so their neighbours' counts and shares take in part of that weight.", "These states are calculated without spin–orbit coupling, which would split Tl 6p.", "The remaining notes are on the crystal's structure and ground state.", "Without spin–orbit coupling, the gap in r²SCAN+rVV10 of a halide of Tl or Pb is typically about 10% too narrow.", "With spin–orbit coupling a gap in r²SCAN+rVV10 is usually too narrow, so it needn't be nearer the real one than the gap without."], "structure": {"cell": {"a": 3.807, "b": 18.221, "c": 13.13}, "sites": [["Li", "4a", 0, 0.2196, 0], ["Tl", "4a", 0, 0.1279, 0.3506], ["Tl", "4a", 0, 0.1409, 0.7147], ["Zn", "4a", 0, 0.4386, 0.5965], ["Cl", "4a", 0, 0.0398, -0.0001], ["Cl", "4a", 0, 0.294, 0.3837], ["Cl", "4a", 0, 0.3179, 0.6404], ["Cl", "4a", 0, 0.3488, 0.0261], ["Cl", "4a", 0, 0.5023, 0.7419]], "relaxed_in": "r²SCAN+rVV10", "starting_structure": "a calculated one from the Alexandria database"}, "values": {"filled_shells": {"Tl 6s": {"electrons_per_atom": 1.9, "centre_eV": -3.28, "lower_mark_eV": -5.2, "upper_mark_eV": -0.6}, "Tl 6p": {"electrons_per_atom": 0.8, "centre_eV": null, "lower_mark_eV": null, "upper_mark_eV": -1.6}, "Zn 3d": {"electrons_per_atom": 10.0, "centre_eV": -6.41, "lower_mark_eV": -6.7, "upper_mark_eV": -5.1}, "Cl 3p": {"electrons_per_atom": 5.6, "centre_eV": -2.55, "lower_mark_eV": -4.7, "upper_mark_eV": -1.3}}, "shares_within_0.3_eV_of_the_valence_band_top_percent": {"Cl 3p": 62, "Tl 6s": 35, "Tl 6p": 2, "the rest": 2}, "shares_within_0.3_eV_of_the_conduction_band_bottom_percent": {"Tl 6p": 80, "Cl 3p": 7, "Tl 6s": 1, "the rest": 11}, "shares_of_the_highest_filled_state_percent": {"Cl 3p": 64, "Tl 6s": 33, "Tl 6p": 1, "the rest": 1}, "shares_of_the_lowest_empty_state_percent": {"Tl 6p": 82, "Cl 3p": 6, "the rest": 12}}, "ground_state": {"method": "r²SCAN+rVV10", "program": "our DFT code", "energy_above_hull_meV_per_atom": 29, "magnetic_order": "none"}, "notes_on_the_results": {"notes": ["Part of Tl 6p lies far down, among the s bands, which pull its lower mark down to −14.8 eV, and can pull its centre too, which comes out at −5.21 eV, so neither is given as a value."]}, "run_times": {"this_property": ["Our DFT code, r²SCAN+rVV10 single point with density of states (18 atoms, 147 k-points, 1,125-point k-mesh for the density of states): 2.1 min on 16 vCPUs (Intel Xeon)."]}}